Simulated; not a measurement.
{"formula": "Ba2YbCu4O8", "space_group": "Cmmm", "property": "altermagnetism and spin splitting", "method": {"name": "r²SCAN", "program": "dft", "known_error": "Its classing of a given order agreed with a second analysis for all 137 antiferromagnets in our tests, so it is as sure as the calculated order and structure."}, "notes": ["These values belong to the calculated collinear order, which may well not be the real one, and another order would have others.", "The values leave out spin–orbit coupling.", "The remaining notes are on the crystal's structure and ground state.", "r²SCAN binds trivalent Yb too weakly, by about 0.6 eV for each Yb atom beyond its usual error, and divalent YbCl₂ by 0.4, in our tests against measurement. It also puts Yb's filled 4f levels too high, which narrows the gap of a compound of divalent Yb or closes it.", "r²SCAN can give a metal moments that are too large, or that the real one lacks, and can choose the wrong order."], "caution": "The crystal's structure or ground state is in some doubt; see the notes after the results.", "structure": {"cell": {"a": 3.843, "b": 27.066, "c": 3.841}, "sites": [["Ba", "4i", 0, 0.1344, 0], ["Yb", "2a", 0, 0, 0], ["Cu", "4j", 0, 0.2873, 0.5], ["Cu", "4j", 0, 0.4404, 0.5], ["O", "4i", 0, 0.4482, 0], ["O", "4j", 0, 0.0515, 0.5], ["O", "4j", 0, 0.2182, 0.5], ["O", "4j", 0, 0.3545, 0.5]], "relaxed_in": "r²SCAN", "starting_structure": "a calculated one from the Materials Project"}, "values": {"is_altermagnet": false, "largest_spin_moment_within_a_sphere_μB": 0.87}, "ground_state": {"method": "r²SCAN", "program": "dft", "energy_above_hull_meV_per_atom": 0, "magnetic_order": "antiferromagnetic"}, "notes_on_the_results": {"notes": ["In the calculated order, Cu spins are opposed in all of the Cu2–Cu2 pairs at 3.23 Å and in all at 3.84 Å. In the calculated order, Yb spins are opposed in all of the Yb–Yb pairs at 3.84 Å and in none at 5.43 Å. An element's sites are numbered as they come in the structure. The real crystal's pattern can be another.", "It isn't an altermagnet, since a translation takes one spin's atoms to the other's, which makes the two spins' bands the same at every k-point. None of the orders that were searched is one.", "The remaining notes are on the crystal's structure and ground state.", "With an open 4f shell on Yb, the crystal may really have a gap: in our tests r²SCAN left none in NaYbS₂, to which HSE06 gave 2.2 eV."]}}